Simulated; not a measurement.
{"formula": "BaGa2Po4", "space_group": "I422", "property": "refractive index and optical absorption", "method": {"name": "r²SCAN+rVV10 by independent particles, moved to HSE06's gap, without excitons, local fields, phonons or spin–orbit coupling", "program": "dft", "known_error": "In our test on PbTe, whose gap spin–orbit coupling nearly closes, this method falsely made it a solar cell of 28% efficiency."}, "notes": ["If p, d or f levels of Po form a band edge, spin–orbit coupling mixes them, which can brighten a weak or forbidden transition, though not one that parity forbids, and can shrink the spread between polarisations.", "Coordinates of k are in the reciprocal axes of the conventional cell.", "The remaining notes are on the crystal's structure and ground state.", "Nearly all the compounds of Po from which the hull is built are copies of like elements' compounds, so a missing competing phase is likelier than usual.", "Without spin–orbit coupling, the gap in r²SCAN+rVV10 of a compound of Pb, Bi or Po can be far wider than the real one, as it is in PbTe and Bi₂Te₃.", "With spin–orbit coupling a gap in r²SCAN+rVV10 is usually too narrow, so it needn't be nearer the real one than the gap without."], "caution": "Some of these results are doubtful; see the notes after them.", "values": {"refractive_index_at_long_wavelengths": 3.18, "electronic_permittivity": 10.1, "refractive_index_at_589_nm": 4.24, "refractive_index_at_589_nm_by_polarisation": {"across c": 3.82, "along c": 5.0}, "birefringence_at_long_wavelengths": 0.397, "birefringence_at_589_nm": 1.182, "abbe_number": null, "onset_of_direct_absorption_at_1_per_μm_eV": 1.74, "onset_above_band_gap_eV": 1.37, "onset_of_direct_absorption_at_10_per_μm_eV": 1.97, "direct_absorption_at_589_nm_per_μm": 21, "efficiency_of_an_ideal_solar_cell_0.5_μm_thick_by_direct_absorption_percent": 2.6}, "structure": {"cell": {"a": 8.683, "c": 6.882}, "sites": [["Ba", "2a", 0, 0, 0], ["Ga", "4c", 0, 0.5, 0], ["Po", "8j", 0.1739, 0.6739, 0.25]], "relaxed_in": "r²SCAN+rVV10", "starting_structure": "a calculated one, made by putting other elements into a structure from the Materials Project or the Crystallography Open Database, with its cell estimated from like compounds, by learned potentials and a fit to DFT's volumes"}, "ground_state": {"method": "r²SCAN+rVV10", "program": "dft", "energy_above_hull_meV_per_atom": 6, "magnetic_order": "none"}, "notes_on_the_results": {"notes": ["Spin–orbit coupling takes much of HSE06's gap, so this spectrum, which lacks it, may be far from the real one.", "Every transition is moved up by 0.39 eV, which makes the least direct gap 1.03 eV, as in HSE06. The band gap in HSE06 is 0.37 eV, and without phonons nothing is absorbed between the two.", "The transition across r²SCAN+rVV10's least direct gap, at the zone-boundary point k = (1, 0, 0), is forbidden or nearly so: its Kane energy 2|p|²/m is under 0.01 eV. The first transition at that point whose mean Kane energy is 1 eV or more lies 0.84 eV higher.", "Direct absorption that is under 1 per μm, but can still matter in a thick piece, begins at the least direct gap of 1.03 eV.", "Some polarisation reaches 1 per μm at 1.71 eV, and at 1.81 eV all of them do, a spread of 0.11 eV. By axis, it is first reached at 1.71 eV across c and 1.81 eV along c.", "Up to 8 eV, the mean ε₂, smoothed by 0.1 eV, has peaks of 12 at 2.7 eV and 12 at 5.0 eV.", "Light of 589 nm lies above the direct gap, so the index there is the real part of a complex one, which we haven't tested and which can change fast with the wavelength. The mean index doesn't rise from 656 nm to 486, where it is 4.22 and 3.74, so it has no Abbe number.", "Sunlight (AM1.5G) offers 67.3 mA/cm² above the band gap of 0.37 eV, of which a film 500 nm thick on a mirror, with no reflection at its front, absorbs 25.5 by direct transitions. With only the radiative loss of a perfect absorber with that gap, a film's efficiency would be 2.6%. With so indirect a gap a real film also absorbs with a phonon's help, as silicon does, and could be far more efficient.", "Spin–orbit coupling, which is left out, leaves little or no band gap, and may move the onsets too. A solar cell's efficiency could be far from this one.", "The onsets share the error of HSE06's gap. In our tests on 27 semiconductors to which it gave under 1 eV, HSE06 missed the measured gap by 0.2 eV on average.", "The remaining notes are on the crystal's structure and ground state.", "The crystal lies 6 meV per atom above another structure of this formula, one built by analogy with a form of BaAl₂Te₄, in space group P4/nbm.", "Spin–orbit coupling takes the ground state's density of states at the Fermi level from 0.00 to 0.05 per eV per atom."]}, "run_times": {"this_property": ["HSE06 single point with band energies (7 atoms, 4×4×4 k-mesh, bands at 1 k-point): 23 s on 16 vCPUs (AMD EPYC).", "r²SCAN+rVV10 single point with independent-particle optics, 2 runs (7 atoms, 5×5×5 k-mesh): 35 s (1 k-point for the optics, 18 empty bands) and 14 min (50 empty bands, k·p interpolation between the k-points) on 4 vCPUs (Intel Xeon).", "Together these used 64 vCPU-minutes."]}}